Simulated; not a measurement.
{"formula": "C14H14CuN8O12", "space_group": "P-1", "property": "Bader charges", "method": {"name": "r²SCAN+rVV10, with Bader's analysis of the density", "program": "our DFT code", "known_error": "In our tests on over 100 crystals, our DFT code's and VASP's mean charges of an element differed by 0.01 e in the median, and by about 0.3 e at most, in perchlorates, where our DFT code's match a calculation with all the electrons."}, "notes": ["Sites are numbered by element in the order of the structure's list, and are given only where an element's atoms differ by 0.05 e or more.", "A Bader charge is not an oxidation state: in a salt it's usually smaller, and in an alloy it also counts how the atoms share the space.", "Our own script averages the atoms' charges, and gives any maximum of the density on a bond between two like atoms of a non-metal or metalloid to those atoms.", "The remaining notes are on the crystal's structure and ground state.", "Without a U, the gap in r²SCAN+rVV10 of a compound with moments on an open d shell can be several times too narrow.", "r²SCAN+rVV10 can choose the wrong magnetic order, or give one to a crystal that really has none."], "caution": "The crystal's structure or ground state is in some doubt; see the notes after the results.", "structure": {"cell": {"a": 6.998, "b": 7.925, "c": 8.911, "alpha": 71.21, "beta": 80.53, "gamma": 86.91}, "sites": [["Cu", "1a", 0, 0, 0], ["C", "2i", 0.1667, 0.7489, 0.8427], ["C", "2i", 0.1646, 0.18, 0.5606], ["C", "2i", 0.1758, 0.0036, 0.655], ["C", "2i", 0.2332, 0.2159, 0.3975], ["C", "2i", 0.2539, 0.8736, 0.5841], ["C", "2i", 0.3119, 0.0876, 0.327], ["C", "2i", 0.324, 0.9126, 0.4216], ["O", "2i", 0.1424, 0.5099, 0.352], ["O", "2i", 0.1601, 0.3001, 0.8782], ["O", "2i", 0.1832, 0.8511, 0.1366], ["O", "2i", 0.276, 0.4307, 0.1481], ["O", "2i", 0.4232, 0.1483, 0.9219], ["O", "2i", 0.4329, 0.3978, 0.7257], ["N", "2i", 0.1232, 0.919, 0.8186], ["N", "2i", 0.2171, 0.3967, 0.2922], ["N", "2i", 0.2434, 0.7154, 0.7064], ["N", "2i", 0.3389, 0.2825, 0.8425], ["H", "2i", 0.1069, 0.2854, 0.6074], ["H", "2i", 0.1456, 0.6457, 0.9576], ["H", "2i", 0.1562, 0.7263, 0.2001], ["H", "2i", 0.298, 0.593, 0.7009], ["H", "2i", 0.3243, 0.8611, 0.1022], ["H", "2i", 0.3593, 0.1268, 0.1987], ["H", "2i", 0.383, 0.8094, 0.3719]], "relaxed_in": "r²SCAN+rVV10", "starting_structure": "a measured one from the Crystallography Open Database"}, "values": {"mean_charges_e": {"Cu": 1.27, "C": 0.33, "O": -0.66, "N": -0.36, "H": 0.35}, "charges_of_unlike_sites_e": {"C1": 1.13, "C2": 0.04, "C3": 0.43, "C4": 0.24, "C5": 0.42, "C6": 0.01, "C7": 0.04, "O1": -0.52, "O2": -0.58, "O3": -1.23, "O4": -0.49, "O5": -0.57, "O6": -0.58, "N1": -1.28, "N2": 0.34, "N3": -1.37, "N4": 0.89, "H1": 0.15, "H2": 0.19, "H3": 0.64, "H4": 0.55, "H5": 0.65, "H6": 0.14, "H7": 0.13}, "mean_basin_volumes_Å3": {"Cu": 9.8, "C": 9.4, "O": 15.2, "N": 10.1, "H": 3.7}}, "ground_state": {"method": "r²SCAN+rVV10", "program": "our DFT code", "energy_above_hull_meV_per_atom": 437, "magnetic_order": "ferromagnetic", "kind_of_order_is_decided_in_this_method": false}, "notes_on_the_results": {"notes": ["The remaining notes are on the crystal's structure and ground state.", "Its volume ends 7% smaller than in the measured structure from which it began. The calculation leaves out thermal and zero-point expansion.", "The magnetic order is undecided, since the lowest states are too close to rank with confidence."]}, "run_times": {"this_property": ["Our DFT code, r²SCAN+rVV10 single point with Bader charges (49 atoms, 96 k-points, spin-polarised): 67 s on 16 vCPUs (AMD EPYC)."]}}